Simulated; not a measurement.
{"title": "A matched pair for the selective deposition of HfO₂: HfCl₄, with SiMe(NMe₂)₃ as the inhibitor, on W(110) and on SiO₂", "precursor": "HfCl₄ [hafnium tetrachloride]", "inhibitor": "SiMe(NMe₂)₃ [tris(dimethylamino)(methyl)silane]", "series": ["Selective deposition: HfCl₄ [hafnium tetrachloride], after each inhibitor, on two surfaces. The first is bare W(110), and the second is amorphous SiO₂ with 4.1 OH per nm²"], "method": "Plane-wave PAW DFT, on periodic slabs. Learned potentials quenched any glass and proposed the poses and paths, and r²SCAN+rVV10 refined the lowest, so it gives the structures, bond lengths and charges. The other functionals' energies are single points on those structures, with hybrids only where the slab has a gap. A lower pose or path may exist, and only a few sorts of first reaction were searched. On a layer those were up to three sorts at what is left of the surface, and one attack on the inhibitor.", "known_errors": "Such calculations failed our test of whether they predict a measured selectivity. A kinetic rule, which we fixed beforehand, turned their energies into a call of growth on one surface, on the other, or with no selectivity. It was right for 22 of 50 published cases (44%), where always saying “no selectivity” is right for 25. Of the 25 selective cases it got 6 and had 3 backwards, and it called 9 of the other 25 selective. Where all the functionals agreed it was right for 19 of 38. On 24 further cases it got 11, as does that same guess. This tests the slabs, the energies and that rule together, and says nothing of any one energy's accuracy. The simpler comparisons of rates that are given here weren't tested themselves, and neither they nor the methods' agreement should be read as a forecast of whether or where a film grows. Each surface is one small, ideal patch, which is taken to stay as it is. A rate is that of the most reactive site that was found, however scarce, so a face with few such sites can seem as reactive as one with many. Steps, grain boundaries, dirt, later reactions, the precursor's decomposition in the gas and the growth of nuclei are left out, so a ratio of first steps' rates isn't a film's selectivity. This method's transition states missed our check against measurements: r²SCAN+rVV10 put 18 of 19, mostly of small molecules on silicon and metals, lower against the gas than experiments do, and was off by 0.38 eV on average (76% of their mean size, or 3.7 decades in a rate at 250 °C), and rev-vdW-DF2 by 0.30 eV (59%). A second check judged r²SCAN+rVV10's mean errors by pass marks that we fixed beforehand. Its measurements are mostly of small molecules, and its desorptions mostly of weakly bound ones, near 200 K. The 55 free-energy barriers to desorption from metals were 22% off, mostly too high, which passes, but is no better than guessing one value for all (rev-vdW-DF2 was 30% off, mostly too low, and misses). Without Au and Ag r²SCAN+rVV10's error is 32%, which would miss. The 31 on bare oxides and graphite were 18% off, which passes (rev-vdW-DF2 was 29% off, and misses). The 20 prefactors of desorption were 1.5 decades off, mostly too high, which only just passes, but is no better than guessing one value for all. The 16 free-energy barriers to a first reaction on metals were 26% off, mostly too low, which misses (rev-vdW-DF2 was 26% off, mostly too low, and misses). The 14 free-energy barriers to a layer's decomposition on metals were 51% off, mostly too high, which misses, and is no better than guessing one value for all (rev-vdW-DF2 was 50% off, and misses). The worst was four times too high, in a perfect layer that left its fragments no free site, and 3 more layers gave no value. The 10 chances that a precursor reacts at a collision were 4.2 decades off, too high in 8, which misses, and is no better than guessing one value for all (rev-vdW-DF2 was 4.0 decades off, too high in 8, and misses). About half of those references are our estimates from the dose that saturates a face, whereas the calculation is for its best site. The 12 chances that H₂ or CH₄ reacts at a collision with a metal were 1.6 decades off, too high in 12, which passes (rev-vdW-DF2 was 1.0 decades off, too high in 10, and passes). The 43 full layers' densities were 27% off, which misses. On metals the outcome was right for 42 of 43 molecules that react on heating, and 18 of 27 that leave whole, which misses. Another 5 of its slowest cases hadn't ended. No rate was checked for a precursor of Mo, Ru or Hf, on a native oxide, or for any precursor on a layer. The SiO₂ slab isn't in its lowest form. The values here count from the slab as it was prepared, unless they say otherwise.", "definitions": "Energies are electronic ones, in eV, with no zero-point term. A binding energy, a top and a reaction energy count from the surface and the molecule apart, and are negative where they lie lower. A reaction's top is its highest saddle, or what stands in for one, and its products may lie higher still. Its barrier is that top above the whole molecule's bound state, as it's given. No barrier was searched between that state and the gas or a path's start, so the desorption barrier is taken as the binding's size. A reaction's values are those of the site where its path was followed, and its product may lie lower at another. A table of the fastest reaction's rates takes each method's own fastest at each temperature. But on a layer each reaction's way in from the gas was followed too, and gives the top where it's the harder step. A layer's loss counts from the intact layer, with any co-reactant apart. It's that of one of the better-held molecules, so a weaker one may go sooner, and the last ones later. A method that has no value for it is given r²SCAN+rVV10's in the fates. Those and the uptakes are a freshly dosed layer's, before any co-reactant. A star marks what is bound to the surface, and ·H a molecule or ligand that has taken up a hydrogen.", "rates": {"about": "Rates are by transition-state theory, from each named method's energies on r²SCAN+rVV10's structures, with a value for each temperature. The spread is the range of the methods' logarithms. rev-vdW-DF2 and optB88-vdW are close kin, so their agreement shows little. Gases are ideal, with their translation, rigid rotation, symmetry number and spin. Calculated vibrations are r²SCAN+rVV10's harmonic ones, of the whole molecule and of the surface's light atoms that it engages. A small imaginary one counts as real, and any under 50 cm⁻¹ is raised to that. Vibrations from the clean face are r²SCAN+rVV10's harmonic ones for the same sort of state without the inhibitor, so they leave out any entropy that crowding takes. Estimated vibrations come from a rule of ours, which turns a gas's rigid motions into soft vibrations and is fitted to calculated ones, so their prefactors are only typical ones. On 919 calculated states, most of them outside that fit, it misses the free energy's thermal part by 12% on average (about 13-fold in a rate at 280 °C), and by far more with bulky ligands, so it's shifted to match a like calculated state where there is one. Every site is taken to cover 0.2 nm², to match the calculated one, to ignore its neighbours and to trap each molecule that strikes it while it's empty. Desorption follows from that by detailed balance. “At once” marks a constant over kT/h, about 10¹³ s⁻¹, where this theory fails and no spread is given. A reaction's rate is how fast an unreacted site is converted for good, if that were its only reaction. A product can fall back until its by-product leaves, or until a further step uses it up, which is assumed to take a second. Only the time that a site spends unreacted is counted, so a rate can exceed that step's. A layer's group that leaves as a molecule counts as lost only once it's in the gas. An H atom that splits off an arriving molecule on a metal is assumed not to return. The rate includes the wait for a molecule, so it can't exceed the collisions, and methods that all reach that limit may still differ on the barrier. Tunnelling, other conformers and a weakly bound molecule's free gliding are left out, so the spread isn't the whole error. These are single steps on an ideal face, and not rates of growth.", "celsius": [150, 250, 350], "pressures_Pa": {"precursor": 10, "inhibitor": 100}}, "surfaces": {"W(110)": {"is": "bare W(110)", "work_function_eV": {"r²SCAN+rVV10": 4.99}}, "SiO₂": {"is": "amorphous SiO₂ with 4.1 OH per nm²", "note": "This is one patch of 1.5 nm² of one glass, whose sites differ from each other and from other patches'. It has strained small rings, and hollows about 5 Å deep.", "slab's_band_edges_from_the_vacuum_eV": {"r²SCAN+rVV10": {"highest_filled": -8.15, "lowest_empty": -1.93}, "HSE06-D3(BJ)": {"highest_filled": -9.09, "lowest_empty": -1.75}}}}, "precursor_on_the_clean_surfaces": {"W(110)": {"cell": "1.13 nm², 64 atoms before the gas, 3×3 k-points and 510 eV", "whole_molecule": {"held_by": "4 bonds between its Hf and the face's W and 3 bonds between its Cl and the face's W", "shortest_distances_Å": {"its Hf to the face's W": 2.76, "its Cl to the face's W": 2.51}, "its_most_stretched_bond": "Hf–Cl, by 10%", "bader_charge_of_the_bound_molecule_e": -0.65, "binding_energy_eV": {"r²SCAN+rVV10": -3.09, "rev-vdW-DF2": -2.74, "optB88-vdW": -2.7, "spread": "0.39 eV (13%)"}, "vibrations": "calculated", "desorption": {"log10_prefactor_per_second_at_250_C": 17.4, "log10_rate_constant_per_second": {"r²SCAN+rVV10": [-18.1, -11.3, -6.7], "rev-vdW-DF2": [-14.0, -8.0, -3.9], "optB88-vdW": [-13.5, -7.6, -3.6], "spread": [4.6, 3.7, 3.1]}}}, "fastest_reaction_by_r²SCAN+rVV10_at_250_C": {"equation": "HfCl₄ → HfCl₃* + Cl*", "doubts": ["Some of these results are doubtful; see the notes after them."], "sort": "scission of its Hf–Cl bond", "lengths_at_its_top_Å": {"Hf–Cl, parting": 3.27}, "bader_charge_of_the_gas's_atoms_at_its_end_e": -1.16, "barrier_eV": {"r²SCAN+rVV10": 0.07, "rev-vdW-DF2": 0.12, "optB88-vdW": 0.26, "spread": "0.19 eV"}, "top_eV": {"r²SCAN+rVV10": -3.02, "rev-vdW-DF2": -2.62, "optB88-vdW": -2.44, "spread": "0.58 eV (19%)"}, "reaction_energy_eV": {"rev-vdW-DF2": -2.66, "optB88-vdW": -2.48}, "vibrations": "calculated", "log10_prefactor_per_second_at_250_C": 12.2, "notes_on_the_results": {"doubts": ["By r²SCAN+rVV10 at 250 °C its product mostly falls back, so its rate rests on the assumed further step, and would be higher if that is quicker, as when its parts move apart on the metal or one of them desorbs."]}}, "log10_rate_of_the_fastest_reaction_per_site_per_second": {"r²SCAN+rVV10": [-0.8, -0.7, -0.6], "rev-vdW-DF2": [-1.3, -1.1, -1.0], "optB88-vdW": [-3.1, -2.6, -2.2], "spread": [2.3, 1.9, 1.6]}}, "SiO₂": {"cell": "1.45 nm², 101 atoms before the gas, 1×1 k-points and 540 eV", "whole_molecule": {"held_by": "2 bonds between its Hf and the face's O and 2 hydrogen bonds between its Cl and the face's H", "shortest_distances_Å": {"its Hf to the face's O": 2.32, "its Cl to the face's H": 2.36}, "its_most_stretched_bond": "Hf–Cl, by 6%", "bader_charge_of_the_bound_molecule_e": -0.04, "binding_energy_eV": {"r²SCAN+rVV10": -1.32, "rev-vdW-DF2": -1.03, "optB88-vdW": -1.28, "HSE06-D3(BJ)": -1.36, "ωB97M-V": -1.44, "spread": "0.41 eV (31%)"}, "vibrations": "calculated", "desorption": {"log10_prefactor_per_second_at_250_C": 17.4, "log10_rate_constant_per_second": {"r²SCAN+rVV10": [3.0, 5.7, 7.6], "rev-vdW-DF2": [6.4, 8.5, 9.9], "optB88-vdW": [3.5, 6.2, 8.0], "HSE06-D3(BJ)": [2.5, 5.4, 7.3], "ωB97M-V": [1.6, 4.6, 6.7], "spread": [4.8, 3.9, 3.2]}}}, "fastest_reaction_by_r²SCAN+rVV10_at_250_C": {"equation": "O–H* + HfCl₄ → O–HfCl₃* + HCl", "sort": "exchange of its Cl with the face's O–H", "lengths_at_its_top_Å": {"O–H, parting": 1.39, "H–Cl, forming": 1.43, "Hf–O, forming": 2.1}, "barrier_eV": {"r²SCAN+rVV10": 0.59, "rev-vdW-DF2": 0.57, "optB88-vdW": 0.59, "HSE06-D3(BJ)": 0.63, "ωB97M-V": 0.72, "spread": "0.15 eV (25%)"}, "top_eV": {"r²SCAN+rVV10": -0.73, "rev-vdW-DF2": -0.47, "optB88-vdW": -0.69, "HSE06-D3(BJ)": -0.73, "ωB97M-V": -0.72, "spread": "0.26 eV (36%)"}, "reaction_energy_with_the_by_product_in_the_gas_eV": {"r²SCAN+rVV10": -0.56, "rev-vdW-DF2": -0.43, "optB88-vdW": -0.59, "HSE06-D3(BJ)": -0.66, "ωB97M-V": -0.67, "spread": "0.24 eV (43%)"}, "desorption_barrier_of_the_by_product_eV": {"r²SCAN+rVV10": 0.5, "rev-vdW-DF2": 0.4, "optB88-vdW": 0.49, "HSE06-D3(BJ)": 0.43, "ωB97M-V": 0.49, "spread": "0.10 eV (20%)"}, "vibrations": "calculated", "log10_prefactor_per_second_at_250_C": 12.5}, "log10_rate_of_the_fastest_reaction_per_site_per_second": {"r²SCAN+rVV10": [4.2, 4.1, 4.0], "rev-vdW-DF2": [4.1, 3.7, 3.1], "optB88-vdW": [4.2, 4.1, 4.0], "HSE06-D3(BJ)": [4.2, 4.1, 4.0], "ωB97M-V": [4.1, 4.1, 4.0], "spread": [0.1, 0.4, 0.9]}}}, "inhibitor_on_the_clean_surfaces": {"W(110)": {"cell": "1.13 nm², 64 atoms before the gas, 3×3 k-points and 510 eV", "whole_molecule": {"held_by": "3 bonds between its N and the face's W", "shortest_distances_Å": {"its N to the face's W": 2.3}, "its_most_stretched_bond": "Si–N, by 8%", "bader_charge_of_the_bound_molecule_e": -0.33, "binding_energy_eV": {"r²SCAN+rVV10": -1.98, "rev-vdW-DF2": -1.6, "optB88-vdW": -1.55, "spread": "0.43 eV (22%)"}, "vibrations": "calculated", "desorption": {"log10_prefactor_per_second_at_250_C": 21.8, "log10_rate_constant_per_second": {"r²SCAN+rVV10": [-0.9, 3.4, 6.4], "rev-vdW-DF2": [3.6, 7.1, 9.4], "optB88-vdW": [4.3, 7.6, 9.9], "spread": [5.2, 4.2, 3.5]}}}, "fastest_reaction_by_r²SCAN+rVV10_at_250_C": {"equation": "SiMe(NMe₂)₃ → SiMe(NMe₂)₂* + NMe₂*", "doubts": ["Some of these results are doubtful; see the notes after them."], "sort": "scission of its Si–NMe₂ bond", "lengths_at_its_top_Å": {"Si–N, parting": 2.11}, "bader_charge_of_the_gas's_atoms_at_its_end_e": -1.01, "barrier_eV": {"r²SCAN+rVV10": 0.05, "rev-vdW-DF2": 0.05, "optB88-vdW": 0.11, "spread": "0.06 eV"}, "top_eV": {"r²SCAN+rVV10": -1.93, "rev-vdW-DF2": -1.56, "optB88-vdW": -1.43, "spread": "0.50 eV (26%)"}, "reaction_energy_eV": {"r²SCAN+rVV10": -3.87, "rev-vdW-DF2": -3.42, "optB88-vdW": -3.35, "spread": "0.52 eV (13%)"}, "vibrations": "calculated", "log10_prefactor_per_second_at_250_C": 12.4, "notes_on_the_results": {"doubts": ["Its reaction energy is that of a lower form of the product, to which no way was calculated."]}}, "log10_rate_of_the_fastest_reaction_per_site_per_second": {"r²SCAN+rVV10": [5.3, 5.2, 5.2], "rev-vdW-DF2": [5.3, 5.2, 5.2], "optB88-vdW": [5.3, 5.2, 5.2], "spread": [0.0, 0.0, 0.0]}, "other_reactions": [{"equation": "SiMe(NMe₂)₃ → C₇H₂₀N₃Si* + H*, by C–H scission", "doubts": ["Some of these results are doubtful; see the notes after them."], "r²SCAN+rVV10": {"top_eV": -1.53, "reaction_energy_eV": -2.82}, "notes_on_the_results": {"doubts": ["Another proposed path, which might be lower, came to nothing in DFT.", "Its reaction energy is that of a lower form of the product, to which no way was calculated."]}}]}, "SiO₂": {"cell": "1.45 nm², 101 atoms before the gas, 1×1 k-points and 540 eV", "whole_molecule": {"held_by": "2 hydrogen bonds between its N and the face's H", "shortest_distances_Å": {"its N to the face's H": 1.64}, "bader_charge_of_the_bound_molecule_e": 0.17, "binding_energy_eV": {"r²SCAN+rVV10": -1.27, "rev-vdW-DF2": -1.18, "optB88-vdW": -1.46, "HSE06-D3(BJ)": -1.28, "ωB97M-V": -1.21, "spread": "0.28 eV (22%)"}, "vibrations": "calculated", "desorption": {"log10_prefactor_per_second_at_250_C": 20.4, "log10_rate_constant_per_second": {"r²SCAN+rVV10": [6.4, 9.1, 10.9], "rev-vdW-DF2": [7.4, 9.9, 11.6], "optB88-vdW": [4.1, 7.2, 9.3], "HSE06-D3(BJ)": [6.3, 9.0, 10.8], "ωB97M-V": [7.1, 9.7, 11.4], "spread": [3.3, 2.7, 2.3]}}}, "fastest_reaction_by_r²SCAN+rVV10_at_250_C": {"equation": "O–H* + SiMe(NMe₂)₃ → O–SiMe(NMe₂)₂* + HNMe₂", "sort": "exchange of its NMe₂ with the face's O–H", "lengths_at_its_top_Å": {"O–H, parting": 2.11, "H–N, forming": 1.02, "Si–O, forming": 2.09}, "barrier_eV": {"r²SCAN+rVV10": 0.77, "rev-vdW-DF2": 0.76, "optB88-vdW": 0.68, "HSE06-D3(BJ)": 0.81, "ωB97M-V": 0.65, "spread": "0.16 eV (21%)"}, "top_eV": {"r²SCAN+rVV10": -0.5, "rev-vdW-DF2": -0.43, "optB88-vdW": -0.78, "HSE06-D3(BJ)": -0.46, "ωB97M-V": -0.56, "spread": "0.35 eV (70%)"}, "desorption_barrier_of_the_by_product_eV": {"r²SCAN+rVV10": 0.29, "rev-vdW-DF2": 0.19, "optB88-vdW": 0.32, "HSE06-D3(BJ)": 0.25, "ωB97M-V": 0.32, "spread": "0.13 eV (45%)"}, "vibrations": "calculated", "log10_prefactor_per_second_at_250_C": 12.1}, "log10_rate_of_the_fastest_reaction_per_site_per_second": {"r²SCAN+rVV10": [-0.3, -0.7], "rev-vdW-DF2": [0.6, -1.0, -1.3], "optB88-vdW": [3.6, 2.4, 1.5], "HSE06-D3(BJ)": [1.5, -0.6, -1.0], "ωB97M-V": [1.2, 0.3, -0.2]}, "other_reactions": [{"equation": "SiMe(NMe₂)₃ → SiC₇H₂₁N₃(H)*, with what it took from the face in brackets", "r²SCAN+rVV10": {"top_eV": -0.99, "reaction_energy_eV": -1.45}, "notes_on_the_results": {"doubts": ["At 250 °C its product mostly falls back."]}}]}}, "inhibitor_layers": {"W(110)": {"form": "a layer of SiC₅H₁₅N₂ and C₂H₆N from SiMe(NMe₂)₃, held by Si–W and N–W bonds (SiMe(NMe₂)₃ → SiC₅H₁₅N₂* + C₂H₆N*)", "molecules_in_the_cell": 2, "molecules_per_nm2": 1.3, "height_Å": 4.7, "bonds_to_the_face_of_its_largest_fragment": {"Si–W": {"for_each_molecule": 1.5, "mean_Å": 2.61}, "N–W": {"for_each_molecule": 2.0, "mean_Å": 2.32}}, "share_of_the_face_hidden_from_above": 0.91, "widest_opening_from_above_Å": 1.6, "widest_opening_with_one_missing_Å": 6.8, "energy_of_adding_the_first_eV": {"r²SCAN+rVV10": -3.89, "rev-vdW-DF2": -3.51, "optB88-vdW": -3.45, "spread": "0.44 eV (11%)"}, "loss_by_heat": {"equation": "C₅H₁₅N₂Si* → CH₃* + C₄H₁₂N₂Si*", "doubts": ["Some of these results are doubtful; see the notes after them."], "top_eV": {"r²SCAN+rVV10": 1.2, "rev-vdW-DF2": 1.13, "optB88-vdW": 1.16, "spread": "0.07 eV (6%)"}, "reaction_energy_eV": {"r²SCAN+rVV10": 1.14, "rev-vdW-DF2": 1.05, "optB88-vdW": 1.06, "spread": "0.09 eV (8%)"}, "vibrations": "calculated and estimated", "log10_rate_of_crossing_its_top_per_molecule_per_second": {"r²SCAN+rVV10": [-1.1, 1.6, 3.4], "rev-vdW-DF2": [-0.2, 2.3, 4.0], "optB88-vdW": [-0.5, 2.0, 3.8], "spread": [0.9, 0.7, 0.6]}, "notes_on_the_results": {"doubts": ["By r²SCAN+rVV10 at 250 °C its product mostly falls back, so its rate of crossing is an upper limit on its decomposing by this path.", "A stretch of its way has no located saddle, and a higher one may lie there.", "In C₅H₁₅N₂Si* → CH₃* + C₄H₁₂N₂Si* nothing was followed to the gas. Its products lie where the path ended, which may be far above their lowest places. So the molecule may decompose nearly as fast as it crosses that top.", "Its molecules also rest on the face by a fully bonded N, O or S. Scissions at that atom weren't searched, so the layer may go far sooner than this."]}}}, "SiO₂": {"form": "a layer of SiC₅H₁₅N₂ from SiMe(NMe₂)₃, held by Si–O bonds, in place of some of the face's H (SiMe(NMe₂)₃ + H* → SiC₅H₁₅N₂* + C₂H₇N)", "molecules_in_the_cell": 2, "molecules_per_nm2": 1.4, "height_Å": 4.0, "bonds_to_the_face": {"Si–O": {"for_each_molecule": 1.0, "mean_Å": 1.65}}, "hydrogen_bonds": {"the face's O–H to its N": {"for_each_molecule": 0.5, "mean_Å": 1.71}}, "share_of_the_face_hidden_from_above": 0.59, "widest_opening_from_above_Å": 4.5, "widest_opening_with_one_missing_Å": 8.2, "face's_protons_left_in_the_cell": {"O–H": 4}, "energy_of_adding_the_first_eV": {"r²SCAN+rVV10": -1.49, "rev-vdW-DF2": -1.37, "optB88-vdW": -1.59, "HSE06-D3(BJ)": -1.5, "ωB97M-V": -1.46, "spread": "0.22 eV (15%)"}, "loss_by_heat": {"equation": "C₅H₁₅N₂Si* + H* → CH₄ + C₄H₁₂N₂Si*", "doubts": ["Some of these results are doubtful; see the notes after them."], "top_eV": {"r²SCAN+rVV10": 2.74, "rev-vdW-DF2": 2.59, "optB88-vdW": 2.55, "HSE06-D3(BJ)": 2.89, "ωB97M-V": 2.72, "spread": "0.34 eV (12%)"}, "vibrations": "calculated", "log10_rate_per_molecule_per_second": {"r²SCAN+rVV10": [-18.8, -12.5, -8.3], "rev-vdW-DF2": [-17.0, -11.1, -7.1], "optB88-vdW": [-16.6, -10.7, -6.8], "HSE06-D3(BJ)": [-20.6, -14.0, -9.5], "ωB97M-V": [-18.6, -12.3, -8.1], "spread": [4.0, 3.3, 2.7]}, "notes_on_the_results": {"doubts": ["Its saddle is very loose, or another motion's."]}}}}, "precursor_on_a_full_layer": {"W(110)": {"note": "These take the layer as given, though r²SCAN+rVV10 doesn't show it to stay at 250 or 350 °C.", "cell": "1.48 nm², with 148 atoms in the slab and its layer, 2×2 k-points and a cutoff of 510 eV", "whole_molecule": {"held_by": "no bond or hydrogen bond, going by distances", "shortest_distances_Å": {"its Hf to an inhibitor's H": 3.02}, "height_of_its_Hf_above_the_undisturbed_layer's_highest_heavy_atom_Å": 2.6, "bader_charge_of_the_bound_molecule_e": -0.06, "binding_energy_eV": {"r²SCAN+rVV10": -0.48, "rev-vdW-DF2": -0.4, "optB88-vdW": -0.58, "spread": "0.18 eV (37%)"}, "vibrations": "estimated", "desorption": {"log10_prefactor_per_second_at_250_C": 16.5, "log10_rate_constant_per_second": {"r²SCAN+rVV10": [12.1, 13.0, "at once"], "rev-vdW-DF2": ["at once", "at once", "at once"], "optB88-vdW": [10.9, 12.0, 12.7]}}}, "fastest_reaction_by_r²SCAN+rVV10_at_250_C": {"doubts": ["Its way in between the inhibitors wasn't followed all the way from the gas, and may have a higher point.", "Some of these results are doubtful; see the notes after them."], "sort": "scission of its Hf–Cl bond", "lengths_at_its_top_Å": {"Hf–Cl, parting": 3.35}, "barrier_eV": {"r²SCAN+rVV10": 0.59, "rev-vdW-DF2": 0.74, "optB88-vdW": 0.86, "spread": "0.27 eV (46%)"}, "top_eV": {"r²SCAN+rVV10": 0.12, "rev-vdW-DF2": 0.34, "optB88-vdW": 0.28, "spread": "0.22 eV (183%)"}, "vibrations": "from the clean face and estimated", "log10_prefactor_per_second_at_250_C": 11.3, "notes_on_the_results": {"doubts": ["A constrained structure stands in for its transition state, so its rate is rough.", "Its top is a structure with its reacting bonds held near the proposed lengths, since DFT's own scan from there met no smooth crest (a tenth of such scans rose by over 0.2 eV and then fell).", "Its product is a neutral HfC₂H₆NCl₃ with no bond to the face or the layer, which could desorb. That wasn't calculated, so its rate isn't that of anything's staying, and leaves out any escape before that product falls back.", "The search moved inhibitors by up to 2.7 Å across the face, and the energies include that. No barrier to those moves was calculated, so the layer may block more than this shows.", "Other bonds changed too, or an inhibitor was pushed up, and the energies include that."]}}, "log10_rate_of_the_fastest_reaction_per_site_per_second": {"r²SCAN+rVV10": [-3.7, -3.3, -3.4], "rev-vdW-DF2": [-6.3, -5.4, -4.8], "optB88-vdW": [-5.6, -4.8, -4.2], "spread": [2.6, 2.1, 1.4]}, "other_reactions": [{"equation": "[C₂H₆N]* + HfCl₄ → Cl* + [C₂H₆N]HfCl₃, where the inhibitor's group is in square brackets", "doubts": ["Some of these results are doubtful; see the notes after them."], "r²SCAN+rVV10": {"top_eV": 1.1, "reaction_energy_with_the_by_product_in_the_gas_eV": -0.58}, "notes_on_the_results": {"doubts": ["Its saddle wasn't followed down to the reactants and the products.", "The surface without what leaves was built afresh from the undisturbed layer, which gave a lower form than the search's own. No path to that form was searched."]}}]}, "SiO₂": {"cell": "1.45 nm², with 145 atoms in the slab and its layer, 1×1 k-points and a cutoff of 540 eV", "whole_molecule": {"held_by": "bonding of its Hf to the face's O", "shortest_distances_Å": {"its Hf to the face's O": 2.35}, "height_of_its_Hf_above_the_undisturbed_layer's_highest_heavy_atom_Å": -1.6, "bader_charge_of_the_bound_molecule_e": -0.02, "binding_energy_eV": {"r²SCAN+rVV10": -0.85, "rev-vdW-DF2": -0.62, "optB88-vdW": -0.9, "HSE06-D3(BJ)": -0.88, "ωB97M-V": -0.95, "spread": "0.33 eV (39%)"}, "vibrations": "estimated", "desorption": {"log10_prefactor_per_second_at_250_C": 17.2, "log10_rate_constant_per_second": {"r²SCAN+rVV10": [7.6, 9.4, 10.7], "rev-vdW-DF2": [10.4, 11.7, 12.6], "optB88-vdW": [7.0, 9.0, 10.3], "HSE06-D3(BJ)": [7.2, 9.2, 10.4], "ωB97M-V": [6.5, 8.5, 9.9], "spread": [3.9, 3.2, 2.7]}}}, "fastest_reaction_by_r²SCAN+rVV10_at_250_C": {"equation": "O–H* + HfCl₄ → O–HfCl₃* + HCl", "sort": "exchange of its Cl with the face's O–H", "lengths_at_its_top_Å": {"O–H, parting": 2.27, "H–Cl, forming": 1.3, "Hf–O, forming": 2.02}, "barrier_eV": {"r²SCAN+rVV10": 0.75, "rev-vdW-DF2": 0.74, "optB88-vdW": 0.7, "HSE06-D3(BJ)": 0.73, "ωB97M-V": 0.71, "spread": "0.05 eV (7%)"}, "top_eV": {"r²SCAN+rVV10": -0.1, "rev-vdW-DF2": 0.12, "optB88-vdW": -0.2, "HSE06-D3(BJ)": -0.15, "ωB97M-V": -0.24, "spread": "0.36 eV (360%)"}, "reaction_energy_with_the_by_product_in_the_gas_eV": {"r²SCAN+rVV10": 0.2, "rev-vdW-DF2": 0.33, "optB88-vdW": 0.09, "HSE06-D3(BJ)": 0.07, "ωB97M-V": 0.08, "spread": "0.26 eV (130%)"}, "desorption_barrier_of_the_by_product_eV": {"r²SCAN+rVV10": 0.33, "rev-vdW-DF2": 0.24, "optB88-vdW": 0.32, "HSE06-D3(BJ)": 0.24, "ωB97M-V": 0.31, "spread": "0.09 eV (27%)"}, "vibrations": "calculated and from the clean face and estimated", "log10_prefactor_per_second_at_250_C": 13.1}, "log10_rate_of_the_fastest_reaction_per_site_per_second": {"r²SCAN+rVV10": [0.3, 0.3, 0.3], "rev-vdW-DF2": [-1.9, -1.5, -1.3], "optB88-vdW": [1.5, 1.3, 1.2], "HSE06-D3(BJ)": [1.2, 1.0, 0.8], "ωB97M-V": [1.7, 1.4, 1.2], "spread": [3.6, 2.9, 2.5]}, "other_reactions": [{"equation": "O–[C₅H₁₅N₂Si]* + HfCl₄ → O–HfCl₃* + [C₅H₁₅N₂Si]Cl, where the inhibitor's group is in square brackets", "doubts": ["Some of these results are doubtful; see the notes after them."], "r²SCAN+rVV10": {"top_eV": 0.63, "reaction_energy_with_the_by_product_in_the_gas_eV": -0.22}, "notes_on_the_results": {"doubts": ["Its saddle wasn't followed down to the reactants and the products.", "Other bonds changed too, or an inhibitor was pushed up, and the energies include that."]}}]}}, "precursor_on_a_layer_with_one_molecule_missing": {"W(110)": {"note": "These take the layer as given, though r²SCAN+rVV10 doesn't show it to stay at 250 or 350 °C.", "cell": "1.48 nm², with 116 atoms in the slab and its layer, 2×2 k-points and a cutoff of 510 eV", "not_searched": ["No further reaction was searched, since in the learned potential the precursor reacts freely with the face itself."], "whole_molecule": {"held_by": "bonding of its Hf to the face's W and bonding of its Cl to the face's W", "shortest_distances_Å": {"its Cl to the face's W": 2.62, "its Hf to the face's W": 2.54}, "height_of_its_Hf_above_the_undisturbed_layer's_highest_heavy_atom_Å": -1.4, "bader_charge_of_the_bound_molecule_e": -0.97, "binding_energy_eV": {"r²SCAN+rVV10": -3.25, "rev-vdW-DF2": -2.86, "optB88-vdW": -2.94, "spread": "0.39 eV (12%)"}, "vibrations": "estimated", "desorption": {"log10_prefactor_per_second_at_250_C": 18.3, "log10_rate_constant_per_second": {"r²SCAN+rVV10": [-19.6, -12.4, -7.5], "rev-vdW-DF2": [-15.1, -8.7, -4.4], "optB88-vdW": [-16.0, -9.4, -5.0], "spread": [4.5, 3.7, 3.1]}}}, "fastest_reaction_by_r²SCAN+rVV10_at_250_C": {"equation": "HfCl₄ → its products* (Hf–Cl parted)", "doubts": ["Some of these results are doubtful; see the notes after them."], "sort": "the reaction of a pose as DFT relaxed it", "reaction_energy_eV": {"r²SCAN+rVV10": -3.01, "rev-vdW-DF2": -2.66, "optB88-vdW": -2.65, "spread": "0.36 eV (12%)"}, "vibrations": "estimated", "notes_on_the_results": {"doubts": ["No barrier was found on the path to its product. By r²SCAN+rVV10 at 250 °C its product mostly falls back, so its rate rests on the assumed further step, and would be higher if that is quicker.", "That nothing hinders its way from the gas is the learned potential's finding alone."]}}, "log10_rate_of_the_fastest_reaction_per_site_per_second": {"r²SCAN+rVV10": [-2.8, -2.2, -1.8], "rev-vdW-DF2": [-2.5, -1.9, -1.5], "optB88-vdW": [-3.4, -2.7, -2.2], "spread": [0.9, 0.8, 0.7]}, "other_reactions": [{"equation": "HfCl₄ → HfCl₃* + Cl*", "r²SCAN+rVV10": {"top_eV": -2.89, "reaction_energy_eV": -2.98}, "notes_on_the_results": {"doubts": ["At 250 °C its product mostly falls back."]}}]}, "SiO₂": {"cell": "1.45 nm², with 123 atoms in the slab and its layer, 1×1 k-points and a cutoff of 540 eV", "whole_molecule": {"held_by": "bonding of its Hf to the face's O and hydrogen bonding of its Cl to the face's H", "shortest_distances_Å": {"its Cl to the face's H": 2.32, "its Hf to the face's O": 2.33}, "height_of_its_Hf_above_the_undisturbed_layer's_highest_heavy_atom_Å": -1.6, "bader_charge_of_the_bound_molecule_e": -0.05, "binding_energy_eV": {"r²SCAN+rVV10": -1.48, "rev-vdW-DF2": -1.19, "optB88-vdW": -1.46, "HSE06-D3(BJ)": -1.54, "ωB97M-V": -1.58, "spread": "0.39 eV (26%)"}, "vibrations": "estimated", "desorption": {"log10_prefactor_per_second_at_250_C": 18.0, "log10_rate_constant_per_second": {"r²SCAN+rVV10": [0.4, 3.8, 6.0], "rev-vdW-DF2": [3.9, 6.6, 8.4], "optB88-vdW": [0.6, 3.9, 6.2], "HSE06-D3(BJ)": [-0.3, 3.2, 5.6], "ωB97M-V": [-0.9, 2.7, 5.2], "spread": [4.8, 3.9, 3.2]}}}, "fastest_reaction_by_r²SCAN+rVV10_at_250_C": {"equation": "O–H* + HfCl₄ → O–HfCl₃* + HCl", "sort": "exchange of its Cl with the face's O–H", "lengths_at_its_top_Å": {"O–H, parting": 1.39, "H–Cl, forming": 1.44, "Hf–O, forming": 2.09}, "barrier_eV": {"r²SCAN+rVV10": 0.6, "rev-vdW-DF2": 0.59, "optB88-vdW": 0.6, "HSE06-D3(BJ)": 0.64, "ωB97M-V": 0.74, "spread": "0.15 eV (25%)"}, "top_eV": {"r²SCAN+rVV10": -0.88, "rev-vdW-DF2": -0.6, "optB88-vdW": -0.86, "HSE06-D3(BJ)": -0.9, "ωB97M-V": -0.85, "spread": "0.30 eV (34%)"}, "reaction_energy_with_the_by_product_in_the_gas_eV": {"r²SCAN+rVV10": -0.68, "rev-vdW-DF2": -0.53, "optB88-vdW": -0.72, "HSE06-D3(BJ)": -0.79, "ωB97M-V": -0.78, "spread": "0.26 eV (38%)"}, "desorption_barrier_of_the_by_product_eV": {"r²SCAN+rVV10": 0.52, "rev-vdW-DF2": 0.41, "optB88-vdW": 0.51, "HSE06-D3(BJ)": 0.45, "ωB97M-V": 0.5, "spread": "0.11 eV (21%)"}, "vibrations": "calculated and from the clean face and estimated", "log10_prefactor_per_second_at_250_C": 13.1}, "log10_rate_of_the_fastest_reaction_per_site_per_second": {"r²SCAN+rVV10": [4.1, 4.1, 4.1], "rev-vdW-DF2": [4.2, 4.1, 3.8], "optB88-vdW": [4.1, 4.1, 4.1], "HSE06-D3(BJ)": [4.1, 4.1, 4.1], "ωB97M-V": [4.0, 4.1, 4.1], "spread": [0.2, 0.0, 0.3]}, "other_reactions": [{"equation": "O–[C₅H₁₅N₂Si]* + HfCl₄ → O–HfCl₃* + [C₅H₁₅N₂Si]Cl, where the inhibitor's group is in square brackets", "r²SCAN+rVV10": {"top_eV": 0.39, "reaction_energy_with_the_by_product_in_the_gas_eV": 0.58}}]}}, "comparison": {"about": "These are calculated steps on ideal slabs, and no forecast of whether or where a film grows, even where the methods agree. A rule that we built on such steps called 22 of 50 published cases of selective deposition rightly (44%), where always saying “no selectivity” gets 25. What follows comes from the same states as the rates above. The precursor's uptake is how often an empty site gains it for at least a second. Where the bound molecule stays that long, every collision is assumed to count, less any that a calculated saddle before that state turns back. Otherwise it's the collisions times the chance of its likeliest reaction that leaves its central atom there. It has a range where a product can fall back or carry that atom off, or where the whole molecule, if it ignored its neighbours, would fill most sites but leaves within a second, as the further step that uses that state up takes a second or no time. Where r²SCAN+rVV10 has a by-product leave within that second, its calculated exit is the further step, and gives no range. By our own criterion the inhibitor stays where a lone molecule takes the layer's form within 100 s at 100 Pa, and then can't return to the gas within a second. A form that loses an H to a metal, or an acidic one to a bare metallic nitride's N or a metal's adsorbed O (whose hop to the metal is assumed), stays instead unless it's over 0.2 eV uphill in free energy, with that H adsorbed or gone as H₂ at 0.1 Pa, and always where we lack the H's energy. The layer is then taken to be complete, unless heat removes one of its molecules, or takes one over the top of a scission on a metal (other than a β hydrogen's), within a second, which may only thin it, and the precursor then has no rate. Nor has it where a form that wouldn't last crosses such a top, or loses one of two fragments other than H, sooner than it returns to the gas. Otherwise, where no form stays the surface is taken to be clean, though a few molecules may still break there, and where only another form does, whose layer wasn't calculated, the precursor has no rate. A layer is full by our own cut-off on what a further molecule gains, and a missing molecule's site is as it was before the inhibitor came. Further bonds, cross-links and reactions of a molecule's leftover ligands are left out, and only a few sorts of loss were searched. A form that has given off a by-product is assumed not to return, though on a hydroxylated oxide it might, by taking a neighbouring OH's proton.", "the_inhibitor's_fate": {"W(110)": {"note": "These leave out a possible way of decomposing, which wasn't searched.", "r²SCAN+rVV10": ["stays", "may decompose", "thins or decomposes"], "rev-vdW-DF2": ["stays", "thins or decomposes", "thins or decomposes"], "optB88-vdW": ["stays", "may decompose", "thins or decomposes"]}, "SiO₂": {"r²SCAN+rVV10": ["stays", "stays", "stays"], "rev-vdW-DF2": ["stays", "stays", "stays"], "optB88-vdW": ["stays", "stays", "stays"], "HSE06-D3(BJ)": ["stays", "stays", "stays"], "ωB97M-V": ["stays", "stays", "stays"]}}, "log10_of_the_precursor's_uptake_on_W(110)_over_that_on_SiO₂": {"without the inhibitor": {"r²SCAN+rVV10": [0.0, 0.0, 0.0], "rev-vdW-DF2": [0.1, 0.4, 1.0], "optB88-vdW": [0.0, 0.0, 0.1], "spread": [0.1, 0.4, 1.0]}}, "at_250_C": {"the inhibitor": "By r²SCAN+rVV10, on W(110) the inhibitor may decompose, and on SiO₂ it stays. On W(110) heat breaks up a better-held molecule of the layer in very roughly 10^-2 s (C₅H₁₅N₂Si* → CH₃* + C₄H₁₂N₂Si*, +1.1 eV), though its fragments lie so high, where its path ended, that they would nearly always rejoin. What that leaves can differ from the calculated gap. On SiO₂ one more molecule would still lower the free energy, by up to 0.8 eV, so a real layer may be denser, and may block better. On SiO₂ each of its molecules keeps a reactive group on its Si, whose further reactions are left out. On SiO₂ no rate is given for the layer's loss by H₂O.", "without the inhibitor": "By r²SCAN+rVV10, on W(110) the precursor binds by 3.1 eV and stays, and is assumed to be taken up at every collision, which is an upper limit, as any barrier on its way in is left out. On SiO₂ the precursor is taken up by reacting (O–H* + HfCl₄ → O–HfCl₃* + HCl), at about 10^4 s⁻¹. Its calculated uptake is within tenfold on the two by all 3 methods. It's over 1 s⁻¹ on both by all 3 methods."}}}